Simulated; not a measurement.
{"formula": "Sc6Au5", "space_group": "Immm", "property": "plasma frequency and Fermi velocity", "method": {"name": "r²SCAN", "program": "The DFT code and BoltzTraP2 26.3.1", "known_error": "In our tests on 28 metals, its plasma frequencies missed the measured ones by 13% in the median and were mostly too high, most of all in the magnets Fe and FeSn, at 1.7 and 2.6 times the measured."}, "notes": ["BoltzTraP2 interpolated the bands from 2800 irreducible k-points. The sums over the Fermi surface are at 300 K, without spin–orbit coupling. The plasma frequency is Drude's, unscreened. All electrons are taken to have one mean free path λ, which isn't calculated. Correlations that make electrons heavier are left out."], "structure": {"cell": {"a": 4.71, "b": 6.777, "c": 14.178}, "sites": [["Sc", "4g", 0, 0.2536, 0], ["Sc", "8l", 0, 0.2487, 0.3382], ["Au", "2b", 0, 0.5, 0.5], ["Au", "4i", 0, 0, 0.1761], ["Au", "4j", 0.5, 0, 0.3354]], "relaxed_in": "r²SCAN", "starting_structure": "a calculated one from the Alexandria database"}, "values": {"plasma_frequency_eV": 3.27, "rms_fermi_velocity_1e5_m_per_s": 3.35, "resistivity_times_mean_free_path_1e-16_ohm_m2": 17.0, "lowest_plasma_frequency_eV": 2.73, "highest_plasma_frequency_eV": 4.07, "resistivity_times_mean_free_path_along_best_axis_1e-16_ohm_m2": 11.8, "resistivity_times_mean_free_path_along_worst_axis_1e-16_ohm_m2": 22.9}, "ground_state": {"method": "r²SCAN", "program": "dft", "energy_above_hull_meV_per_atom": 71, "magnetic_order": "none"}, "notes_on_the_results": {"notes": ["The plasma frequency is 4.07 eV along b, 2.82 along a and 2.73 along c, with a root mean square of 3.27. On their own k-mesh, these sums have 0.75 states per eV and atom at the Fermi level.", "The resistivity times λ is 11.8 × 10⁻¹⁶ Ω m² along b, 20.8 along a and 22.9 along c, with a harmonic mean of 17.0."]}, "run_times": {"this_property": ["r²SCAN single point with band energies, 11 runs (11 atoms, 192 k-points): from 9 s (bands at 65 k-points) to 44 s (bands at 320 k-points) on 16 vCPUs (AMD EPYC), summing to 4.7 min.", "BoltzTraP2, band interpolation and Boltzmann transport, 5 runs (11 atoms, 9 bands): from 4 s (65 irreducible k-points) to 53 s (2,800 irreducible k-points) on 4 vCPUs (AMD EPYC), summing to 76 s.", "Together these used 80 vCPU-minutes."]}}